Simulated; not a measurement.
{"formula": "ZrO2", "space_group": "Pbca", "property": "refractive index and optical absorption", "method": {"name": "r²SCAN by independent particles, moved to HSE06's gap, without excitons, local fields, phonons or spin–orbit coupling", "program": "dft", "known_error": "In our tests on 54 crystals with direct gaps over 1.2 eV, it missed the refractive index measured below the gap by 3% on average, while Abbe numbers were about a quarter too high, and absorption near the edge was often only half the measured."}, "notes": ["The remaining notes are on the crystal's structure and ground state.", "A crystal with this formula and space group has been made, but this one began from another, predicted structure, and needn't have the same arrangement of atoms.", "The gap in r²SCAN is typically 20 to 30% too narrow, by our tests."], "values": {"refractive_index_at_long_wavelengths": 2.02, "electronic_permittivity": 4.09, "refractive_index_at_589_nm": 2.06, "refractive_index_at_589_nm_by_polarisation": {"along a": 2.05, "along b": 2.08, "along c": 2.06}, "birefringence_at_long_wavelengths": 0.021, "birefringence_at_589_nm": 0.025, "abbe_number": 38, "onset_of_direct_absorption_at_1_per_μm_eV": 5.9, "onset_above_band_gap_eV": 0.47, "onset_of_direct_absorption_at_10_per_μm_eV": 6.16, "direct_absorption_at_589_nm_per_μm": 0, "efficiency_of_an_ideal_solar_cell_0.5_μm_thick_by_direct_absorption_percent": 0.0}, "measured": ["Measured on ZrO2 (phase not stated): electronic permittivity 4.8 (from refractive index squared).", "Measured on ZrO2 (phase not stated): electronic permittivity 4.8 (refractive index squared).", "Measured on ZrO2 (phase not stated): refractive index 2.2 (mean index).", "Measured on ZrO2 (phase not stated): refractive index 2.19 (average index).", "Measured on ZrO2 (phase not stated): refractive index 2.2 (average index).", "Measured on ZrO2 (phase not stated): refractive index 2.05.", "Measured on ZrO2 (phase not stated): refractive index 2.19.", "Measured on ZrO2 (cubic, Fm-3m): refractive index 2.166 (single crystal, at 550 nm, bulk material).", "Measured on ZrO2 (phase not stated): refractive index 2.05 (at 525 nm, approximate, for 500-550 nm).", "Measured on ZrO2 (baddeleyite, P21/c): size of the birefringence 0.07 (greatest minus least index).", "Measured on ZrO2 (baddeleyite, P21/c): size of the birefringence 0.07 (single crystal, at 589 nm)."], "structure": {"cell": {"a": 5.552, "b": 9.986, "c": 5.778}, "sites": [["Zr", "8c", 0.1481, 0.1298, 0.0931], ["O", "8c", 0.0241, 0.732, 0.124], ["O", "8c", 0.1701, 0.5148, 0.3448]], "relaxed_in": "r²SCAN", "starting_structure": "a calculated one from the Alexandria database"}, "ground_state": {"method": "r²SCAN", "program": "dft", "energy_above_hull_meV_per_atom": 61, "magnetic_order": "none"}, "notes_on_the_results": {"notes": ["Every transition is moved up by 1.07 eV, which makes the least direct gap 5.44 eV, as in HSE06. That is also its band gap.", "The transition across r²SCAN's least direct gap, at Γ, is forbidden or nearly so: its Kane energy 2|p|²/m is under 0.01 eV. The first transition at that point whose mean Kane energy is 1 eV or more lies 0.57 eV higher.", "Direct absorption that is under 1 per μm, but can still matter in a thick piece, begins at the least direct gap of 5.44 eV.", "Some polarisation reaches 1 per μm at 5.66 eV, and at 6.11 eV all of them do, a spread of 0.45 eV. By axis, it is first reached at 6.11 eV along a, 6.04 eV along b and 5.66 eV along c. In between, the strongest absorption falls back to 1.6 per μm, at 5.82 eV.", "Up to 12 eV, the mean ε₂, smoothed by 0.1 eV, has peaks of 7.4 at 7.2 eV and 5.9 at 11.2 eV.", "The onsets share the error of HSE06's gap. In our tests on crystals other than halides to which it gave 4 to 6 eV, HSE06 missed 14 measured band gaps by 0.4 eV on average, nearly always too narrow, and 28 edges of absorption by as much, either way.", "The remaining notes are on the crystal's structure and ground state.", "The crystal lies 61 meV per atom above another structure of this formula, a measured one (COD 2300296) in space group P2_1/c."]}, "run_times": {"this_property": ["HSE06 single point with band energies (24 atoms, 18 k-points, bands at 5 k-points): 17 s on 16 vCPUs (AMD EPYC).", "r²SCAN single point with independent-particle optics (24 atoms, 75 k-points, 206 bands, k·p interpolation between the k-points): 1.7 min on 4 vCPUs (AMD EPYC).", "r²SCAN single point with independent-particle optics (24 atoms, 75 k-points, 1 k-point for the optics, 81 empty bands): 32 s on 4 vCPUs (AMD EPYC).", "Together these used 14 vCPU-minutes."]}}